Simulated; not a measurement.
{"formula": "Sc5Ni4Ge6", "space_group": "Immm", "property": "orbital make-up of the electronic states", "method": {"name": "r²SCAN, with Löwdin's projections of the states", "program": "our DFT code", "known_error": "In our tests on 61 crystals, our DFT code and VASP agreed within 0.05 eV on a centre and 1 point on a share nine times in ten, but another choice of orbitals often changes a share by 10 to 60% of itself, and typically moves a centre by 0.1 eV, or by 0.3 for an early metal's d and 0.7 for a metal's p."}, "notes": ["Our DFT code projects the states on free atoms' orbitals, made orthogonal by Löwdin's method, and our own script averages over energy, so counts and shares are approximate.", "A shell's centre is the mean energy of the middle 80% of its filled states, over all its element's atoms, and its marks are the means around their 10% and 90% points. Its count includes its share of the bonds, so a formally empty shell has one too.", "Energies are from the Fermi level, and states are counted down to −12 eV, or −17 for Sc 3d, Ge 4s and Ge 4p. A shell may have gaps between its marks, so its centre is a mean and needn't be a level. Weight in a distant band can pull a mark far out, and the centre too.", "Densities of states are of both spins, and are converged to about 5%, except beside narrow peaks and in dips. Those at the Fermi level are averaged over about 0.1 eV, so beside a steep edge they take in its tail.", "The rest of the states lies in shells that aren't named, such as most elements' outer s, or in no orbital, as between the atoms. Most metals' empty p shells aren't projected on, so their neighbours' counts and shares take in part of that weight.", "The d shell of Sc is wide enough to take in part of the neighbours' states, so its weight in the filled states and at the Fermi level can be too high."], "structure": {"cell": {"a": 3.95, "b": 9.284, "c": 13.197}, "sites": [["Sc", "2a", 0, 0, 0], ["Sc", "4h", 0, 0.1707, 0.5], ["Sc", "4i", 0, 0, 0.2705], ["Ni", "8l", 0, 0.2689, 0.1733], ["Ge", "4j", 0.5, 0, 0.406], ["Ge", "8l", 0, 0.3642, 0.3499]], "relaxed_in": "r²SCAN", "starting_structure": "a calculated one, made by putting other elements into a structure from the Materials Project or the Crystallography Open Database and relaxing it with the learned potential PET-OMat"}, "values": {"filled_shells": {"Sc 3d": {"electrons_per_atom": 1.9, "centre_eV": -2.2, "lower_mark_eV": -6.7, "upper_mark_eV": -0.4}, "Ni 3d": {"electrons_per_atom": 8.9, "centre_eV": -2.15, "lower_mark_eV": -3.5, "upper_mark_eV": -1.0}, "Ge 4s": {"electrons_per_atom": 1.4, "centre_eV": -9.33, "lower_mark_eV": -11.1, "upper_mark_eV": -5.3}, "Ge 4p": {"electrons_per_atom": 3.2, "centre_eV": -3.41, "lower_mark_eV": -6.3, "upper_mark_eV": -1.1}}, "states_at_the_fermi_level_per_eV_per_atom": 0.29, "mean_states_per_eV_per_atom_in_ranges_from_the_fermi_level": {"−1.5 to 0 eV": 0.66, "−0.3 to 0 eV": 0.32, "0 to 0.3 eV": 0.31, "0 to 1.5 eV": 0.48}, "shares_at_the_fermi_level_percent": {"Sc 3d": 51, "Ni 3d": 25, "Ge 4p": 17, "Ge 4s": 1, "the rest": 6}, "states_at_the_fermi_level_per_eV_per_atom_of_its_element": {"Sc 3d": 0.45, "Ni 3d": 0.27, "Ge 4s": 0.007, "Ge 4p": 0.13}}, "ground_state": {"method": "r²SCAN", "program": "our DFT code", "energy_above_hull_meV_per_atom": 8, "magnetic_order": "none"}, "notes_on_the_results": {"notes": ["Within 1.5 eV of the Fermi level the density of states, per eV and atom and averaged over about 0.1 eV, is highest (1.31) at the lower end of that range. Within 1.5 eV of the Fermi level it is lowest (0.28) at +0.05 eV."]}, "run_times": {"this_property": ["Our DFT code, r²SCAN single point with density of states (15 atoms, 10×10×10 k-mesh, 18×18×18 k-mesh for the density of states): 2.1 min on 16 vCPUs (AMD EPYC)."]}}